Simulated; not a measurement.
{"formula": "CAs2O5", "space_group": "P1", "property": "piezoelectric response", "method": {"name": "r²SCAN+rVV10, from the Berry phases and stresses of strained cells, the Born charges and the vibrations at Γ, at 0 K, with the response to a field in r²SCAN", "program": "dft", "known_error": "In our tests of r²SCAN on three crystals like wurtzite, d₃₃ was 2 to 20% from the measured one, and a soft crystal's coefficients, or those whose electrons' and atoms' parts largely cancel, can be much further off."}, "notes": ["The coefficients are the independent ones of one domain, in Voigt's notation, with x along a and y in the plane of a and b. e is for a held strain, and d for a free crystal. Both change sign in the inverted crystal.", "The remaining notes are on the crystal's structure and ground state.", "The gap in r²SCAN+rVV10 is typically 20 to 30% too narrow, by our tests."], "caution": "The crystal's structure or ground state is in some doubt; see the notes after the results.", "values": {"largest_longitudinal_e_C_per_m2": 0.8, "largest_longitudinal_d_pC_per_N": 28.6, "largest_shear_d_pC_per_N": 50.3, "size_of_hydrostatic_d_pC_per_N": 20.7, "largest_longitudinal_g_mV_m_per_N": 448, "largest_thickness_coupling_k2_percent": 24.3, "largest_shear_thickness_coupling_k2_percent": 24.5, "largest_clamped_film_e31f_C_per_m2": 0.43, "largest_harvesting_figure_GPa": 2.4, "e_C_per_m2": {"e11": -0.63, "e12": -0.14, "e13": -0.34, "e14": 0.04, "e15": -0.17, "e16": 0.02, "e21": 0.03, "e22": 0.43, "e23": -0.05, "e24": -0.05, "e25": -0.18, "e26": -0.27, "e31": -0.1, "e32": -0.03, "e33": -0.04, "e34": 0.29, "e35": -0.34, "e36": -0.01}, "d_pC_per_N": {"d11": -17.1, "d12": 3.3, "d13": -1.3, "d14": 7.5, "d15": -6.8, "d16": 2.6, "d21": -0.4, "d22": 17.1, "d23": -2.7, "d24": 10.9, "d25": -14.7, "d26": -29.0, "d31": -0.1, "d32": 4.5, "d33": -4.4, "d34": 26.5, "d35": -25.4, "d36": -9.6}}, "structure": {"cell": {"a": 4.555, "b": 4.905, "c": 5.516, "alpha": 93.15, "beta": 98.22, "gamma": 112.85}, "sites": [["C", "1a", 0, 0, 0], ["As", "1a", 0.0917, 0.5848, 0.6876], ["As", "1a", 0.4907, 0.0716, 0.3781], ["O", "1a", 0.0308, 0.7403, 0.9819], ["O", "1a", 0.2173, 0.2023, 0.1733], ["O", "1a", 0.1822, 0.9291, 0.5587], ["O", "1a", 0.6793, 0.4418, 0.5317], ["O", "1a", 0.7879, 0.0506, 0.8745]], "relaxed_in": "r²SCAN+rVV10", "starting_structure": "a calculated one from the Alexandria database"}, "ground_state": {"method": "r²SCAN+rVV10", "program": "dft", "energy_above_hull_meV_per_atom": 57, "magnetic_order": "none"}, "notes_on_the_results": {"notes": ["Elastic constants, with the atoms free and no field: C₁₁ = 41.8, C₁₂ = 27.0, C₁₃ = 25.0, C₂₂ = 83.4, C₂₃ = 22.6, C₃₃ = 62.1, C₄₄ = 28.8, C₅₅ = 23.5 and C₆₆ = 27.5 GPa, among others.", "The longitudinal e is largest in size along (x, y, z) = (0.85, 0.00, 0.53), at −0.80 C/m². Of that, +0.76 comes from the electrons with the atoms held, and −1.56 from the atoms' shifts.", "A plate's most nearly longitudinal thickness vibration has a coupling k² of up to 24.3%, with the plate's normal along (x, y, z) = (−0.79, 0.58, 0.21). Along it, the static permittivity with the cell held is 4.4, and the stiffness against stretching is 29 GPa. A shear thickness vibration's k² is up to 24.5%, with the normal along (x, y, z) = (0.09, 0.61, 0.78). Its motion is along (x, y, z) = (0.85, −0.52, −0.01), with an e of 0.51 C/m² in size and a stiffness at zero field of 10.8 GPa. The static permittivity along that normal is 8.3.", "In a film that its substrate holds in the plane, the transverse coefficient e₃₁,f, which is the charge on its faces for a stretch in the plane, is up to 0.43 C/m² in size, with the film's normal along (x, y, z) = (−0.21, 0.97, 0.11). With that normal, e₃₁,f is −0.43 C/m² for a stretch along (x, y, z) = (0.64, 0.05, 0.77), against +0.07 for one across that. Of the −0.43, +0.43 comes from the electrons with the atoms held, and −0.86 from the atoms' shifts, to which the vibration at 224 cm⁻¹ (71% O and 25% As, by kinetic energy) gives −0.54. The harvesting figure e₃₁,f²/ε is up to 2.4 GPa, with the normal along (x, y, z) = (−0.34, 0.93, 0.11), where the film's relative permittivity is 8.6.", "In size, the largest longitudinal d is 28.6 pC/N, along (x, y, z) = (−0.41, 0.80, 0.44). The largest voltage coefficient g of a plate with electrodes on its faces, which is d over the free crystal's permittivity, both along its normal, is 448 mV m/N, along (x, y, z) = (−0.72, 0.59, 0.36). The largest shear coefficient of any cut is 50.3 pC/N in size, with the field along (x, y, z) = (0.25, 0.61, 0.75), and the shear in a plane that contains the field. The hydrostatic coefficient, which is the polarisation that an equal pressure on all sides gives, is 20.7 pC/N in size.", "The remaining notes are on the crystal's structure and ground state.", "The crystal's relaxation moved far from the starting structure."]}, "run_times": {"this_property": ["r²SCAN+rVV10 finite-difference Γ-point phonons with their ground state (8 atoms, 100 k-points): 85 s on 16 vCPUs (Intel Xeon).", "r²SCAN DFPT permittivity and Born charges with their ground state (8 atoms, 100 k-points, further k-points of its own for the field's response): 13 s on 16 vCPUs (Intel Xeon).", "r²SCAN+rVV10 single point with Berry-phase polarisation, 13 runs (8 atoms, 150 k-points): 18 to 25 s each on 4 vCPUs (Intel Xeon), summing to 4.7 min.", "Together these used 45 vCPU-minutes."]}}